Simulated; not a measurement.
{"formula": "BiMg2VO6", "space_group": "Cmcm", "property": "vacancy", "of": {"defect": "Bi vacancy", "charge": 0}, "method": {"name": "r²SCAN supercell, relaxed in a fixed cell", "program": "dft", "known_error": "In 25 pure metals the vacancy's energy was 0.3 eV from the measured one on average and up to 1.1 eV off, and five vacancies other than O's in compounds with a gap were 0.2 to 1.1 eV too low; no alloy or metallic compound was checked, and of magnetic compounds only two oxides, whose O vacancies were 0.3 and 0.9 eV too high."}, "notes": ["Only the neutral defect was calculated, though in a crystal with a gap a charged one may cost less.", "The values leave out spin–orbit coupling.", "The remaining notes are on the crystal's structure and ground state.", "With spin–orbit coupling a gap in r²SCAN is usually too narrow, so it needn't be nearer the real one than the gap without."], "structure": {"cell": {"a": 7.909, "b": 12.312, "c": 5.448}, "sites": [["Bi", "4c", 0, 0.0921, 0.25], ["Mg", "8g", 0.1918, 0.4114, 0.25], ["V", "4c", 0, 0.6981, 0.25], ["O", "8e", 0.1693, 0, 0], ["O", "8f", 0, 0.3838, 0.0084], ["O", "8g", 0.1744, 0.7761, 0.25]], "relaxed_in": "r²SCAN", "starting_structure": "a calculated one from the Materials Project"}, "values": {"formation_energy_with_its_atom_put_in_its_element_eV": null, "element_as": null, "change_of_net_moment_muB": null}, "ground_state": {"method": "r²SCAN", "program": "dft", "energy_above_hull_meV_per_atom": 6, "magnetic_order": "none"}, "notes_on_the_results": {"notes": ["Its energy isn't settled. Of the 78 atoms over 5.4 Å away, it moves 2 by more than the 0.5 Å that is allowed. The largest such move is O's 0.52 Å, so the supercell may be too small for it, or the crystal unstable. In a supercell of 120 atoms that repeats every 10.9 Å, the calculation gave 6.92 eV for the vacancy, against rhombohedral Bi (space group R-3m). The vacancy is set against the supercell relaxed without it, which lies 0.02 eV under the undistorted crystal. The cell's net moment changed by 1.00 μB. A lone vacancy's energy in this crystal may be very different, so nothing here counts as a value. A learned potential (PET-OMat) finds the crystal itself ready to distort, as DFT does, so DFT started from the undistorted crystal. There was no general search for other minima, and one may be lower. Four further starting structures for DFT had a new bond between two of the vacancy's anions, or one anion moved into the empty site. One of the second kind gave the lowest form. Its lead over the other forms may include the crystal's own gain.", "The remaining notes are on the crystal's structure and ground state.", "Without spin–orbit coupling, a wide gap in r²SCAN of an oxide of Bi is typically within about 10% of the measured edge of absorption."]}, "run_times": {"this_property": ["The learned potential PET-OMat, relaxations of a supercell with a vacancy (119 atoms, 1 defect position): 3.8 min on 16 vCPUs (Intel Xeon).", "r²SCAN relaxation in a fixed cell, 11 runs (6 k-points): from 55 s (119 atoms, 10 steps) to 2.3 min (119 atoms, spin-polarised, 8 steps) on 16 vCPUs (AMD EPYC), summing to 20 min.", "r²SCAN single point, 13 runs: from 54 s (119 atoms, 6 k-points, spin-polarised) to 2.2 min (119 atoms, 16 k-points, spin-polarised) on 16 vCPUs (AMD EPYC), summing to 16 min.", "r²SCAN single point, 2 runs (20 atoms): 10 s (36 k-points) and 14 s (96 k-points) on 4 vCPUs (AMD EPYC).", "Together these used 11 vCPU-hours.", "Its runs, timed or not, include those on the perfect crystal, but not any shared ones behind its element's energy."]}}